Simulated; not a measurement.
{"formula": "SiC", "space_group": "F-43m", "property": "the optical frequencies, with the atoms that move in each", "method": {"name": "lattice dynamics at Γ, starting from the crystal as relaxed in HSE06+D3", "program": "our DFT code", "run_in": "HSE06+D3", "as_run": ["Our DFT code calculated the vibrations at Γ by perturbation theory in HSE06+D3, for the relaxed crystal."], "in_general": "The harmonic frequencies at the zone centre of the primitive cell are calculated in the ground state's own method and magnetic order, for a metal or an insulator. They leave out the longitudinal shift, anharmonicity and the rest of the zone, so they can't show that a crystal is stable. Against 15 or more crystals' measurements, r²SCAN's and HSE06's highest frequency was typically 2 or 3% off, more if soft. Our DFT code gives the force constants, or VASP the forces on displaced atoms, from which our own scripts take them. The scripts impose the crystal's symmetry and the acoustic sum rule, and find the modes."}, "notes": ["Our DFT code calculated the vibrations at Γ by perturbation theory in HSE06+D3, for the relaxed crystal."], "structure": {"cell": {"a": 4.317}, "sites": [["Si", "4a", 0, 0, 0], ["C", "4c", 0.25, 0.25, 0.25]], "relaxed_in": "HSE06+D3", "starting_structure": "a measured one from the Crystallography Open Database"}, "values": {"lowest_optical_vibration_at_Γ_in_cm⁻¹": 831, "highest_vibration_at_Γ_without_the_longitudinal_shift_in_cm⁻¹": 831}, "notes_on_the_results": {"notes": ["Optical vibrations at Γ in cm⁻¹: 831 (×3). Its kinetic energy is 70% C and 30% Si. In a polar crystal these are the transverse frequencies.", "Each element's frequency in cm⁻¹, if one of its atoms moved in every primitive cell, all in step, with the other atoms held, as a root mean square over sites and directions: Si 455 and C 695. That leaves out the forces between an atom and its own copies, the nearest 3.1 Å away, so an atom that moved alone could be far faster. The root mean square of all the frequencies at Γ, with the three acoustic ones as zero, is 587 cm⁻¹."]}, "run_times": {"this_calculation": ["Our DFT code, HSE06+D3 DFPT Γ-point phonons with their ground state (2 atoms, 432 k-points): 9 s on 16 vCPUs (Intel Xeon)."]}}